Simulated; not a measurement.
{"formula": "CsCu2F7", "space_group": "C2/c", "property": "electric field gradients and quadrupole couplings", "method": {"name": "r²SCAN", "program": "dft", "known_error": "In our tests on 74 crystals, 83 quadrupole couplings of various elements lay typically 10% from the measured ones, and within 25% four times in five, though small ones can be far off."}, "notes": ["The gradients are for atoms at rest. Vzz is the tensor's principal value of largest size. A coupling is the size of eQVzz/h, for the isotope's tabulated quadrupole moment Q (Stone, IAEA, INDC(NDS)-0833, 2021). A site's number counts its element's sites in the structure's order.", "The remaining notes are on the crystal's structure and ground state.", "In our tests on oxides and fluorides of Cu or Ag that is beyond divalent, the gap in r²SCAN was typically 45 to 65% narrower than HSE06's, which may itself be too wide."], "structure": {"cell": {"a": 10.828, "b": 10.242, "c": 6.382, "beta": 119.38}, "sites": [["Cs", "4e", 0, 0.1935, 0.25], ["Cu", "8f", 0.1774, 0.3922, 0.8717], ["F", "4e", 0, 0.6806, 0.25], ["F", "8f", 0.1271, 0.4753, 0.4859], ["F", "8f", 0.1529, 0.0453, 0.0131], ["F", "8f", 0.2285, 0.2517, 0.7733]], "relaxed_in": "r²SCAN", "starting_structure": "a guess, made by putting other elements into another crystal's structure, and relaxing or resizing it with learned potentials"}, "values": {"sites": {"Cs": {"Vzz_1e21_V_per_m2": -2.83, "asymmetry": 0.2, "isotope": "133Cs", "quadrupole_coupling_size_MHz": 0.235, "highest_NQR_line_MHz": 0.05}, "Cu": {"Vzz_1e21_V_per_m2": -25.8, "asymmetry": 0.03, "Vzz_axis": "at 89° to its shortest bond (to F)", "isotope": "63Cu", "quadrupole_coupling_size_MHz": 137, "highest_NQR_line_MHz": 68.6}, "F1": {"Vzz_1e21_V_per_m2": 17.6, "asymmetry": 0.47}, "F2": {"Vzz_1e21_V_per_m2": 22.6, "asymmetry": 0.14}, "F3": {"Vzz_1e21_V_per_m2": 25.9, "asymmetry": 0.05}, "F4": {"Vzz_1e21_V_per_m2": 20.5, "asymmetry": 0.16}}}, "ground_state": {"method": "r²SCAN", "program": "dft", "energy_above_hull_meV_per_atom": 66, "magnetic_order": "none"}, "notes_on_the_results": {"notes": ["Among the atoms of Cu, Vzz lies along 2 different directions.", "By Löwdin's projections, Cu's d orbitals hold 8.96 electrons, and dxy + dx²−y² − (dxz + dyz)/2 − dz² is −0.88, with z along the axis of Vzz. These counts move charge from anions to cations, so they compare only between sites with like neighbours, and to about 0.03 electron. A positive imbalance makes Vzz more positive, but uneven p orbitals, which aren't counted, often outweigh it."]}, "run_times": {"this_property": ["r²SCAN single point with electric field gradients (20 atoms, 120 k-points): 17 s on 16 vCPUs (Intel Xeon).", "r²SCAN single point (20 atoms, 120 k-points): 17 s on 16 vCPUs (Intel Xeon).", "Together these used 9.1 vCPU-minutes."]}}